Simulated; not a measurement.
{"formula": "YbFe2Ge2", "space_group": "I4/mmm", "property": "surface energy and work function", "of": {"face": "(1 0 1)", "termination": "half a plane of Yb, with Fe at 0.92 Å beneath it as cut"}, "method": {"name": "r²SCAN on a slab", "program": "dft", "known_error": "In our r²SCAN tests on four faces of Fe and Ni, work functions were 0.25 to 1.0 eV too low, and Fe's mean surface energy matched measurement; other magnets' are untested."}, "notes": ["The slab was started in the crystal's magnetic order, and no other was tried at the face.", "The surface stress is rough: in our test on one face of a metal, it went from 0.8 to 1.9 N/m with the mesh and the thickness.", "The moments are sizes, for each element's outermost atoms, however deep those lie. Each is within a sphere whose radius is about 0.4 of its atom's shortest bond, so a change in that bond at the face changes the value by that alone.", "The cut leaves half of one plane on each side, and a face that ends in a whole plane can have very different values.", "The cut breaks 17.7 Yb–Fe (3.35 Å), 17.7 Yb–Ge (3.02 Å), 8.9 Fe–Fe (2.75 Å) and 8.9 Fe–Ge (2.45 Å) bonds per nm², for the two new faces together.", "The slab is bare and stoichiometric. A learned potential (PET-OMat) chose its cut and starting positions, from which r²SCAN relaxed it. A reconstruction may have been missed, and no other thickness was tried.", "The values leave out spin–orbit coupling.", "The remaining notes are on the crystal's structure and ground state.", "r²SCAN binds trivalent Yb too weakly, by about 0.6 eV for each Yb atom beyond its usual error, and divalent YbCl₂ by 0.4, in our tests against measurement. It also puts Yb's filled 4f levels too high, which narrows the gap of a compound of divalent Yb or closes it. r²SCAN puts the magnetic metals Cr, Fe and Co too low in energy beside many of their compounds, so one that has been made can seem unstable, most of all where that element is among its competing phases.", "r²SCAN can give a metal moments that are too large, or that the real one lacks, and can choose the wrong order."], "caution": "The crystal's structure or ground state is in some doubt; see the notes after the results.", "values": {"surface_energy_J_per_m2": 1.46, "work_function_eV": 3.36, "tensile_surface_stress_averaged_over_directions_N_per_m": 0.0, "outer_atoms_move_out_from_slab_middle_A": {"Yb": -0.25}, "moment_within_spheres_of_topmost_atoms_μB": {"Fe": 2.62}, "their_moment_within_spheres_in_the_crystal_μB": {"Fe": 2.75}}, "structure": {"cell": {"a": 3.894, "c": 10.922}, "sites": [["Yb", "2a", 0, 0, 0], ["Fe", "4d", 0, 0.5, 0.25], ["Ge", "4e", 0, 0, 0.3859]], "relaxed_in": "r²SCAN", "starting_structure": "a calculated one from the Materials Project", "slab": {"atoms": 30, "thickness_A": 11.0, "surface_cell": {"a": 3.89, "b": 11.6, "gamma": 90.0}}}, "ground_state": {"method": "r²SCAN", "program": "dft", "energy_above_hull_meV_per_atom": 2, "magnetic_order": "ferromagnetic"}, "notes_on_the_results": {"notes": ["Another cut of this face gives 1.47 J/m², as the mean of its two sides.", "The remaining notes are on the crystal's structure and ground state.", "Spin–orbit coupling takes the ground state's density of states at the Fermi level from 0.94 to 1.44 per eV per atom. So large a change may come from a sharp peak, and is then unreliable."]}, "run_times": {"this_property": ["The learned potential PET-OMat, first guess at the structure, which DFT may not use (5 atoms): 7 s on 4 vCPUs (AMD EPYC).", "The learned potential PET-OMat, screening and relaxations of candidate slabs, 3 runs (at most 96 atoms): from 20 s (1 face) to 3.0 min (12 faces) on 16 vCPUs, summing to 3.8 min.", "r²SCAN relaxation in a fixed cell, 5 runs (spin-polarised, cell with vacuum): from 23 s (10 atoms, 100 k-points, 5 steps) to 2.8 min (30 atoms, 40 k-points, 6 steps) on 16 vCPUs, summing to 7.1 min.", "r²SCAN single point, 7 runs (spin-polarised): from 34 s (20 atoms, 100 k-points, cell with vacuum) to 2.2 min (30 atoms, 70 k-points, cell with vacuum) on 16 vCPUs, summing to 8.8 min.", "r²SCAN single point, 3 runs (spin-polarised): from 72 s (10 atoms, 196 k-points, cell with vacuum) to 2.7 min (5 atoms, 2,450 k-points) on 4 vCPUs (AMD EPYC), summing to 5.3 min.", "Together these used 5.6 vCPU-hours.", "These runs were for 5 cuts of its faces together."]}}